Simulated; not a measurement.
{"conductor": "Ru2Al3 (Os2Al3 type)", "grain_boundary": "asymmetric 90° boundary (1 0 -3)/(-5 3 6)", "series": ["Asymmetric high-angle grain boundaries in Ru2Al3 (Os2Al3 type)"], "method_of_the_energies": "Plane-wave PAW DFT in our DFT code, at 0 K, without vibrations or spin–orbit coupling. The periodic cell has 325 atoms, and two boundaries about 17 Å apart, which an inversion makes alike. r²SCAN relaxed its atoms (to 0.015 eV/Å, on a coarser mesh, and without the program's test for saddles) and its third vector. The energies are single points on a mesh of 18 k-points in the whole zone, in a single layer along the normal, with a Gaussian smearing of 0.15 eV extrapolated to none, and with the search for lower electronic states on. Those in PBEsol and RPBE are on r²SCAN's structures, scaled evenly to each method's own bulk volume. The plane waves fade out smoothly around 450 eV in r²SCAN, 450 eV in PBEsol and 450 eV in RPBE. The boundary's energy is the excess over the perfect crystal, strained as each grain is, on the same k-points in the plane, so that much of their error cancels.", "method_of_the_resistance": "Landauer transmission at zero bias between two semi-infinite perfect crystals, from plane-wave PAW DFT in our DFT code, in r²SCAN, PBEsol and LAK (the meta-GGA of Lebeda, Aschebrock and Kümmel), all on one structure. The junction's potential comes from a slab of 454 atoms, with about 15 Å or more of each crystal, k-points that span 38 Å or more, a Gaussian smearing of 0.1 eV and no search for lower electronic states. Each crystal's potential comes from a bulk run of its own. The plane waves fade out smoothly around 450 eV in r²SCAN, 360 eV in PBEsol and 570 eV in LAK. The conductance per area, G, is averaged over the electrons' energies at 300 K, with the atoms at rest, and is summed over 42 inequivalent k-points in r²SCAN, on a fixed mesh of 10×8. With G₁ and G₂ the perfect crystals' ballistic conductances, the specific resistance is 1/G − (1/G₁ + 1/G₂)/2, a formula that takes the arriving electrons' directions to be randomised. 1 fΩ m² is 10⁻¹⁵ Ω m². The junction is one boundary of the periodic cell, cut midway to the next on each side, and not relaxed again. The program's second, refined self-consistent run was left out.", "structure_found_by": "Learned potentials only proposed the structures. 4 independent searches, and one more from their best, made 11,966 trials on the learned NEP89 and PET-MAD-XS, many with annealing, that varied the grains' slide and the boundary's number of atoms, and exchanged unlike atoms, at the crystal's own composition. The learned PET-MAD ranked the best, and another learned potential annealed the lowest again. r²SCAN relaxed 15 candidates, and this is the lowest that ended soundly, as the relaxation's mesh ranked them. No larger repeat was tried, and the search kept the boundary to a layer about 10 Å thick.", "tests": "These tests began from our usual meshes, which have a single layer of k-points along the normal. We tested one randomly drawn high-angle boundary in each of nine conductors, in r²SCAN. Grains about 1.7 times as thick changed the energy by at most 3%. Outside MoSi2, they changed the resistance by 4% in Cu and by under 2% in the rest. In six, 18 Å of each crystal in place of 11, and a finer sum over k-points, each changed the resistance by under 1%. MoSi2's changed by 7% with a longer slab and by 2% with a finer sum. Searches twice as long, from other seeds, changed the energy by at most 1.9% for eight boundaries in elemental metals and eight in compounds, but two of their resistances by 5 and 9%. For one boundary each in CoAl, RhAl, IrAl, NiSi and NiSi2, 22 Å of each crystal in place of 15 changed the resistance by at most 0.4%, though a crystal's potential had strayed by up to 0.5 eV. On 15 ordered grain boundaries in 11 conductors, 25 Å of each crystal in the slab changed the resistance by at most 0.5%. As a second code, SIESTA with TBtrans repeated 21 of our smaller general boundaries and faults in PBEsol, on the same structures and by the same formula. Of those, 9 had guests, and all were drawn at random. Our DFT code's whole resistance differed from SIESTA's by a median 0.9%, and by at most 19%.", "lab_check": "We found no usable measurement of the resistance of a boundary or fault in such a compound. On elemental metals' clean boundaries this method missed its lab check, as in earlier studies, since real polycrystals resisted up to several times as much. These energies haven't been compared with measurements.", "geometry": {"chosen": "At random, from the boundaries with unlike planes on the two sides that fit a small periodic cell, are turned by over 15° and lie over 10° from a symmetric one. It stands for a general boundary, but isn't a draw from a real film's.", "lower grain": {"plane": "(1 0 -3)", "along_x": "[-3 -3 -1]"}, "upper grain": {"plane": "(-5 3 6)", "along_x": "[-3 -3 -1]"}, "disorientation_deg": 90, "that_smallest_equivalent_rotation's_axis_from_the_boundary's_normal_deg": 57, "largest_strain_of_either_grain_in_the_plane_percent": 0.59, "r²SCAN_lattice_constants_A": [3.077, 3.077, 14.286]}, "energy_J_m2": {"r²SCAN": 1.67, "PBEsol": 1.59, "RPBE": 1.42}, "resistance": {"r²SCAN": {"specific_resistance_fOhm_m2": 2.89, "conductance_per_fOhm_m2": 0.1995, "perfect_crystal's_ballistic_conductance_per_fOhm_m2": {"lower grain": 0.439, "upper grain": 0.509}, "percent_of_channels_reflected": {"lower grain": 54.6, "upper grain": 60.8}, "percent_that_must_reflect_for_want_of_a_channel_at_the_same_wavevector_of_this_cell": {"lower grain": 2.0, "upper grain": 15.0}, "change_in_the_resistance_on_every_other_k_point_percent": 0.5}, "PBEsol": {"specific_resistance_fOhm_m2": 2.79, "conductance_per_fOhm_m2": 0.204, "perfect_crystal's_ballistic_conductance_per_fOhm_m2": {"lower grain": 0.442, "upper grain": 0.512}, "percent_of_channels_reflected": {"lower grain": 53.9, "upper grain": 60.2}, "percent_that_must_reflect_for_want_of_a_channel_at_the_same_wavevector_of_this_cell": {"lower grain": 2.0, "upper grain": 15.0}, "change_in_the_resistance_on_every_other_k_point_percent": 1.0}, "LAK": {"specific_resistance_fOhm_m2": 3.04, "conductance_per_fOhm_m2": 0.1933, "perfect_crystal's_ballistic_conductance_per_fOhm_m2": {"lower grain": 0.437, "upper grain": 0.505}, "percent_of_channels_reflected": {"lower grain": 55.8, "upper grain": 61.7}, "percent_that_must_reflect_for_want_of_a_channel_at_the_same_wavevector_of_this_cell": {"lower grain": 2.0, "upper grain": 15.0}, "change_in_the_resistance_on_every_other_k_point_percent": 0.1}}, "its_range_across_methods_as_percent_of_their_mean": 8.4, "resistivity_that_one_such_boundary_across_a_line_every_10_nm_would_add_uOhm_cm": {"r²SCAN": 28.9, "PBEsol": 27.9, "LAK": 30.4}, "resistance_over_that_of_a_wall_that_scatters_every_electron_at_random": {"r²SCAN": 1.4, "PBEsol": 1.3, "LAK": 1.4}, "copper_by_the_same_methods": {"of": "the mean of six asymmetric high-angle grain boundaries", "specific_resistance_fOhm_m2": {"r²SCAN": 0.185, "PBEsol": 0.184, "LAK": 0.19}, "this_one's_over_that": {"r²SCAN": 16, "PBEsol": 15, "LAK": 16}}, "another_form_of_this_boundary": {"about": "In r²SCAN, the highest form on which one of the searches ended, as the relaxation's mesh ranked them.", "energy_J_m2": 1.73, "specific_resistance_fOhm_m2": 2.68}, "the_boundary": {"about": "In r²SCAN, against the perfect crystal with as many atoms. An atom is disturbed if its dozen or so nearest neighbours lie, as a root mean square, over 0.25 Å from their places on either side, where one of the wrong element counts as missing.", "repeat's_area_A2": 131.1, "excess_volume_A3_per_A2": 0.32, "disturbed_atoms_per_nm2": 42.7, "thickness_of_their_layer_A": 6.6, "change_in_pairs_within_2.94_A_per_nm2": {"Al–Al": 7.6, "Al–Ru": -19.1, "Ru–Ru": 6.1}, "shortest_distances_A": {"Al–Al": {"here": 2.48, "in_the_bulk": 2.7}, "Al–Ru": {"here": 2.33, "in_the_bulk": 2.51}, "Ru–Ru": {"here": 2.5, "in_the_bulk": 3.02}}, "roomiest_hole's_distance_to_its_atoms_A": {"here": 2.14, "in_the_bulk": 1.73}}, "structure": {"repeat_in_the_plane_A": [[9.6763, 0.0, 0.0], [2.2017, 13.5443, 0.0]], "lower_crystal": {"fills_the_heights_below_A": 0.0, "vectors_A": [[-1.4949, 2.7089, 0.0], [-6.6865, -5.4177, 0.0], [-1.4607, -0.7989, 2.5824]], "atoms_A": [["Al", 10.047, 6.373, 1.291], ["Al", 1.596, 1.755, -4.952], ["Al", 8.012, 5.261, -0.213], ["Ru", 3.693, 2.903, -3.405], ["Ru", 5.915, 4.112, -1.76]]}, "atoms_between_A": [["Al", 3.856, 8.275, 0.181], ["Al", 2.364, 10.973, 0.186], ["Al", 8.342, 0.16, 0.189], ["Al", 5.347, 5.574, 0.192], ["Al", 6.839, 2.858, 0.193], ["Ru", 4.444, 3.317, 0.817], ["Ru", 1.464, 8.722, 0.819], ["Ru", 5.947, 0.603, 0.82], ["Ru", 9.65, 11.439, 0.823], ["Ru", 2.951, 6.021, 0.827], ["Al", 3.365, 0.965, 1.303], ["Al", 8.563, 9.091, 1.316], ["Al", 10.06, 6.369, 1.323], ["Al", 7.074, 11.789, 1.325], ["Al", 1.872, 3.672, 1.33], ["Ru", 5.986, 9.439, 1.764], ["Ru", 0.784, 1.321, 1.765], ["Ru", 4.498, 12.15, 1.768], ["Ru", 7.485, 6.74, 1.776], ["Ru", 8.985, 4.032, 1.779], ["Al", 3.569, 9.881, 2.318], ["Al", 2.076, 12.58, 2.32], ["Al", 5.067, 7.176, 2.336], ["Al", 8.055, 1.767, 2.338], ["Al", 6.574, 4.475, 2.341], ["Al", 5.405, 2.083, 2.765], ["Al", 10.607, 10.202, 2.778], ["Al", 3.912, 4.794, 2.78], ["Al", 9.109, 12.903, 2.793], ["Al", 2.421, 7.486, 2.799], ["Ru", 6.706, 13.387, 3.443], ["Ru", 9.704, 7.936, 3.453], ["Ru", 3.025, 2.533, 3.469], ["Ru", 8.229, 10.636, 3.485], ["Ru", 1.517, 5.236, 3.512], ["Al", 1.889, 0.231, 3.814], ["Al", 5.648, 10.935, 3.857], ["Al", 7.105, 8.325, 3.877], ["Al", 10.113, 2.873, 3.921], ["Al", 8.626, 5.566, 3.924], ["Ru", 3.019, 11.332, 4.279], ["Ru", 4.502, 8.644, 4.295], ["Ru", 8.977, 0.495, 4.297], ["Ru", 6.001, 5.927, 4.3], ["Ru", 7.54, 3.234, 4.31], ["Al", 5.094, 3.696, 4.889], ["Al", 2.102, 9.15, 4.898], ["Al", 6.58, 0.985, 4.898], ["Al", 3.57, 6.331, 4.938], ["Al", 10.267, 11.749, 4.948], ["Al", 7.642, 12.161, 5.382], ["Al", 2.465, 3.934, 5.459], ["Al", 9.213, 9.261, 5.507], ["Al", 10.601, 6.779, 5.516], ["Al", 4.027, 1.305, 5.518], ["Ru", 5.188, 12.533, 5.794], ["Ru", 8.109, 7.113, 6.001], ["Ru", 1.602, 1.657, 6.128], ["Ru", 6.779, 9.837, 6.168], ["Al", 2.698, 12.856, 6.18], ["Al", 5.601, 7.544, 6.216], ["Ru", 9.757, 4.39, 6.253], ["Al", 8.67, 2.011, 6.276], ["Al", 7.169, 4.796, 6.351], ["Al", 4.219, 10.228, 6.452], ["Ru", 2.977, 7.917, 6.817], ["Ru", 6.079, 2.524, 6.831], ["Ru", 9.515, 13.295, 6.961], ["Ru", 11.348, 10.653, 6.986], ["Ru", 4.589, 5.142, 7.014], ["Al", 8.915, 10.973, 7.36], ["Al", 2.147, 5.595, 7.547], ["Ru", 6.635, 12.015, 7.77], ["Al", 3.512, 2.918, 7.784], ["Al", 9.248, 6.143, 7.977], ["Al", 2.51, 0.206, 8.027], ["Al", 7.286, 7.872, 8.269], ["Al", 0.732, 2.56, 8.316], ["Al", 5.194, 0.754, 8.344], ["Ru", 9.693, 0.187, 8.385], ["Al", 4.502, 7.159, 8.507], ["Ru", 9.718, 8.65, 8.508], ["Al", 7.608, 1.561, 8.711], ["Ru", 5.257, 9.557, 8.856], ["Al", 2.674, 9.166, 8.957], ["Ru", 5.541, 3.243, 9.264], ["Al", 7.627, 10.231, 9.346], ["Al", 10.409, 10.952, 9.419], ["Al", 8.065, 4.053, 9.441], ["Ru", 0.888, 4.612, 9.491], ["Ru", 3.143, 11.598, 9.664], ["Al", 3.421, 4.968, 9.736], ["Al", 5.996, 5.58, 9.962], ["Ru", 8.378, 12.6, 9.976], ["Al", 5.7, 12.034, 10.063], ["Ru", 8.307, 6.432, 10.241], ["Al", 1.27, 6.957, 10.348], ["Al", 10.691, 13.311, 10.448], ["Al", 1.467, 0.42, 10.475], ["Ru", 3.887, 1.062, 10.58], ["Ru", 3.814, 7.459, 10.715], ["Al", 6.256, 8.125, 10.78], ["Ru", 9.117, 2.153, 10.843], ["Al", 8.918, 8.696, 10.994], ["Al", 6.435, 1.59, 11.065], ["Al", 1.88, 2.932, 11.104], ["Ru", 1.622, 9.377, 11.228], ["Al", 4.239, 9.923, 11.41], ["Al", 4.487, 3.378, 11.534], ["Ru", 6.827, 10.449, 11.643], ["Ru", 6.913, 4.11, 11.79], ["Al", 9.249, 11.185, 11.861], ["Al", 9.475, 4.688, 11.914], ["Al", 2.24, 11.659, 12.042], ["Ru", 2.391, 5.215, 12.051], ["Ru", 4.599, 12.42, 12.267], ["Al", 7.188, 12.971, 12.393], ["Al", 4.793, 5.925, 12.403], ["Al", 7.416, 6.454, 12.579], ["Ru", 9.781, 13.519, 12.659], ["Ru", 9.831, 7.17, 12.782], ["Al", 0.312, 0.68, 12.864], ["Al", 2.948, 1.222, 12.973], ["Al", 2.725, 7.695, 13.026], ["Ru", 5.355, 8.269, 13.169], ["Ru", 5.359, 1.887, 13.315], ["Al", 7.75, 8.964, 13.435], ["Al", 7.983, 2.457, 13.463], ["Ru", 0.888, 2.994, 13.562], ["Al", 10.384, 9.479, 13.589], ["Ru", 3.117, 10.186, 13.817], ["Al", 3.281, 3.725, 13.891], ["Al", 5.699, 10.746, 14.024], ["Al", 5.943, 4.222, 14.098], ["Ru", 8.297, 11.306, 14.179], ["Ru", 8.361, 4.93, 14.327], ["Al", 10.704, 12.006, 14.445], ["Al", 1.259, 5.487, 14.478], ["Al", 3.667, 12.516, 14.617], ["Ru", 3.84, 6.042, 14.705], ["Ru", 6.065, 13.242, 14.818], ["Al", 6.245, 6.768, 14.962], ["Al", 6.46, 0.231, 15.047], ["Al", 8.906, 7.254, 15.127], ["Ru", 9.064, 0.793, 15.198], ["Ru", 1.631, 7.975, 15.373], ["Al", 1.79, 1.508, 15.415], ["Al", 4.219, 8.531, 15.553], ["Al", 4.423, 2.011, 15.635], ["Ru", 6.808, 9.092, 15.75], ["Ru", 6.839, 2.714, 15.867], ["Al", 9.207, 9.802, 15.983], ["Al", 9.44, 3.268, 16.028], ["Al", 2.187, 10.295, 16.157], ["Ru", 2.343, 3.824, 16.216], ["Ru", 4.583, 11.01, 16.405], ["Al", 4.756, 4.542, 16.487], ["Al", 7.172, 11.574, 16.573], ["Al", 7.412, 5.04, 16.651], ["Ru", 9.774, 12.122, 16.764], ["Ru", 9.818, 5.752, 16.9], ["Al", 2.501, 12.828, 17.02], ["Al", 2.722, 6.312, 17.09]], "upper_crystal": {"fills_the_heights_above_A": 17.132, "vectors_A": [[9.6763, 0.0, 0.0], [2.2017, 13.5443, 0.0], [-4.4558, -5.2537, 0.5155]], "atoms_A": [["Al", 2.722, 6.312, 17.09], ["Al", -5.701, 13.654, 19.582], ["Al", 0.692, 8.081, 17.69], ["Ru", -3.614, 11.832, 18.965], ["Ru", -1.395, 9.903, 18.307]]}}, "run_times": ["r²SCAN relaxation of the bulk, in our DFT code (5 atoms): 13 s on one H100.", "r²SCAN relaxation of the two strained crystals, in our DFT code (5 atoms): 57 s on one H100.", "search for the boundary's low forms, on the learned potentials NEP89, PET-MAD-XS and PET-MAD, 5 runs: 7,274 to 7,333 s each on 32 vCPUs (AMD EPYC, Intel Xeon).", "anneals by molecular dynamics, and relaxations with a learned potential, and not DFT, 3 runs (295 to 325 atoms): 592 to 736 s each on one shared H100.", "r²SCAN relaxation of a form of the boundary, in our DFT code, 15 runs (290 to 325 atoms): 15 to 21 s each on one H100.", "r²SCAN single points of the grains' perfect crystals, in our DFT code, 2 runs (5 atoms): 8 to 18 s each on one H100.", "r²SCAN single point of the bicrystal, in our DFT code, 2 runs (295 to 325 atoms): 111 to 113 s each on one H100.", "PBEsol relaxation of the bulk, in our DFT code (5 atoms): 146 s on 16 vCPUs (Intel Xeon).", "PBEsol single point of the bicrystal, in our DFT code (325 atoms): 72 s on one H100.", "PBEsol single points of the grains' perfect crystals, in our DFT code (5 atoms): 13 s on one H100.", "RPBE relaxation of the bulk, in our DFT code (5 atoms): 137 s on 16 vCPUs (Intel Xeon).", "RPBE single point of the bicrystal, in our DFT code (325 atoms): 67 s on one H100.", "RPBE single points of the grains' perfect crystals, in our DFT code (5 atoms): 13 s on one H100.", "r²SCAN transmission in our DFT code, 2 runs (439 to 454 atoms): 227 to 244 s each on one H100.", "PBEsol transmission in our DFT code (454 atoms): 204 s on one H100.", "LAK transmission in our DFT code (454 atoms): 678 s on one H100."]}